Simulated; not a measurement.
{"formula": "K2SrTa2O7", "space_group": "I4/mmm", "property": "effective masses", "method": {"name": "r²SCAN without spin–orbit coupling or phonons, as the bare bands' conductivity masses, averaged over each edge's carriers at 300 K", "program": "The DFT code and BoltzTraP2 26.3.1", "known_error": "We have no test on bands as narrow as its holes', whose masses depend strongly on the functional, and whose real carriers often hop as small polarons, while in our tests the electrons' masses of 12 semiconductors were 8% off HSE06's."}, "notes": ["A carrier's mass is the harmonic mean over directions.", "The distance to the next band is the least at one k-point, among the states within 0.1 eV of the edge.", "Values are capped at 50 mₑ. A heavier mass is only rough, and the interpolation's noise can make it far too light.", "Coordinates of k are in the reciprocal axes of the conventional cell.", "The remaining notes are on the crystal's structure and ground state.", "The gap in r²SCAN is typically 20 to 30% too narrow, by our tests."], "values": {"electron_mass_mₑ": 0.47, "electron_masses_by_direction_mₑ": {"in the ab plane": 0.31, "along c": "over 50"}, "electron_density_of_states_mass_mₑ": 1.1, "effective_density_of_conduction_states_at_300_K_per_cm3": 3.1e+19, "conduction_bottom_at": "Γ", "distance_to_the_next_conduction_band_eV": 0.1, "hole_mass_mₑ": 3.9, "hole_masses_by_direction_mₑ": {"in the ab plane": 2.7, "along c": 34}, "hole_density_of_states_mass_mₑ": 6.7, "effective_density_of_valence_states_at_300_K_per_cm3": 4.3e+20, "valence_top_at": "zone-boundary point k = (0.5, 0.5, 0)", "distance_to_the_next_valence_band_eV": 0.0}, "structure": {"cell": {"a": 3.979, "c": 21.774}, "sites": [["K", "4e", 0, 0, 0.1932], ["Sr", "2a", 0, 0, 0], ["Ta", "4e", 0, 0, 0.4033], ["O", "2b", 0, 0, 0.5], ["O", "4e", 0, 0, 0.3183], ["O", "8g", 0, 0.5, 0.0877]], "relaxed_in": "r²SCAN", "starting_structure": "a measured one from the Crystallography Open Database"}, "ground_state": {"method": "r²SCAN", "program": "dft", "energy_above_hull_meV_per_atom": 0, "magnetic_order": "none"}, "notes_on_the_results": {"notes": ["Electrons, whose edge lies at Γ: 0.31 mₑ in the ab plane and 12000 along c, with a harmonic mean of 0.47. Their density-of-states mass, with all bands and valleys, is 1.14 mₑ. At the edge's own wavevector, the next band lies 0.11 eV higher. Among the states within 0.1 eV of the edge, that vertical distance falls to about 0.10 eV."]}, "run_times": {"this_property": ["r²SCAN single point with band energies (12 atoms, 64 k-points, bands at 40 k-points): 9 s on 4 vCPUs (AMD EPYC).", "r²SCAN single point with band energies, 5 runs (12 atoms, 64 k-points): from 7 s (bands at 176 k-points) to 10 s (bands at 320 k-points) on 16 vCPUs (AMD EPYC), summing to 40 s.", "BoltzTraP2, band interpolation and Boltzmann transport (12 atoms, 6 bands, 585 irreducible k-points): 13 s on 4 vCPUs (Intel Xeon).", "Together these used 12 vCPU-minutes."]}}